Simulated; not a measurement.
{"formula": "Y4C5", "space_group": "Pbam", "property": "dilute substitutional solute", "of": {"solute": "Cu"}, "method": {"name": "r²SCAN supercell, relaxed in a fixed cell and corrected for its strain", "program": "dft", "known_error": "In pure non-magnetic metals, plain r²SCAN missed 22 measured heats of solution by 0.13 eV on average and up to 0.5, 32 changes of volume by 0.6 Å³ and up to 3.8, with transition metals' the worst, and 18 bindings with a vacancy by 0.07 eV and up to 0.2, and all three heats at saturation were 0.3 to 0.7 eV too high; no compound was checked."}, "notes": ["One atom of Cu took the place of one of C or Y in a supercell of 72 atoms that repeats every 9.9 Å, and the atoms were relaxed in the fixed cell. Each of five unlike sites was calculated.", "An element's sites are numbered in the order in which the structure lists them."], "caution": "Some of these results are doubtful; see the notes after them.", "structure": {"cell": {"a": 6.592, "b": 11.963, "c": 3.673}, "sites": [["Y", "4g", 0.1067, 0.1957, 0], ["Y", "4h", 0.2434, 0.9574, 0.5], ["C", "2a", 0, 0, 0], ["C", "4h", 0.0992, 0.656, 0.5], ["C", "4h", 0.1387, 0.7645, 0.5]], "relaxed_in": "r²SCAN", "starting_structure": "a calculated one from the Materials Project"}, "values": {"replaces": "C", "site": ["C", "4h", 0.0992, 0.656, 0.5], "heat_of_solution_from_its_element_eV": 1.59, "chemical_potential_of_the_replaced_atom_for_that_heat_from_its_element_eV": -0.58, "heat_of_solution_at_saturation_eV": 1.79, "change_of_volume_Å3_per_solute_atom": 2.2}, "ground_state": {"method": "r²SCAN", "program": "dft", "energy_above_hull_meV_per_atom": 0, "magnetic_order": "none"}, "notes_on_the_results": {"notes": ["Its heat of solution on C2 is 1.59 eV, counted from fcc Cu (space group Fm-3m). That is for the growth of the host that favours the solute most, with a chemical potential, counted from the element at 0 K, of −0.58 eV for C, in equilibrium with solid Y₃C₄ from the Materials Project and solid Y₂C from the Materials Project. The heat would be 1.67 eV on C1, 2.74 eV on C3, 2.94 eV on Y2 and 3.18 eV on Y1, in the growth that favours each. At saturation the heat on C2 is 1.79 eV, with chemical potentials, counted from the elements at 0 K, of −0.20 eV for Cu and −0.58 eV for C, in equilibrium with solid Y₃C₄ from the Materials Project, solid Y₂C from the Materials Project and solid YCu₂ from the Materials Project. The higher the heat at saturation, the less dissolves.", "With the Cu on C2, relaxing moves the nearest atom, C, by 0.52 Å inwards. The Cu ends 1.74 Å off the site, and as nearest neighbours has 2 C at 2.09 to 2.15 Å. By the cell's stress and the host's bulk modulus, each atom of Cu would swell the crystal by 2.2 Å³, or 14% of a mean atom's volume. The solute is set against the supercell relaxed without it, which lies 0.15 eV under the undistorted crystal. The Cu has next to no moment.", "On C1 the Cu would change the volume by +6.4 Å³, and has 6 Y at 2.67 to 2.75 Å. On C3 it would change the volume by +7.6 Å³, ends 0.73 Å off the site, and has 2 C at 1.83 to 2.04 Å. On Y2 it would change the volume by −2.0 Å³, ends 0.81 Å off the site, and has 3 C at 1.98 to 2.15 Å. On Y1 it would change the volume by −2.9 Å³, ends 0.82 Å off the site, and has 3 C at 2.00 to 2.10 Å.", "No site between the atoms was calculated. Each cell was relaxed again after the Cu had been pushed 0.3 Å off its place, so that no symmetry could hold it. That lowered the cell's energy by 0.19 eV for the lone Cu on C2, and the results above are for that form. A lower form may still have been missed. Zero-point motion and the entropy of vibrations are left out."]}, "run_times": {"this_property": ["Choice of a supercell: 2 s on 16 vCPUs (AMD EPYC).", "r²SCAN single point, 21 runs: from 12 s (18 atoms, 512 k-points) to 6.1 min (72 atoms, 128 k-points) on 16 vCPUs (AMD EPYC), summing to 49 min.", "r²SCAN relaxation in a fixed cell, 16 runs (72 atoms, 16 k-points): from 41 s (6 steps) to 2.2 min (12 steps) on 16 vCPUs (AMD EPYC), summing to 19 min.", "Together these used 18 vCPU-hours.", "Its runs, timed or not, include those on the perfect crystal, but not any shared ones behind its elements' energies and its competing phases."]}}